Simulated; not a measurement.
{"reaction": "PH2(tBu) + NH3 → PH(tBu)(NH2) + H2", "what": "Exchange of H in (tert-butyl)phosphine with NH3, in the gas", "ligands": {"tBu": "tert-butyl", "NH2": "amido"}, "about": "Each species is calculated as one uncharged molecule in vacuum, in its lowest form found, whatever its form in a real solid, liquid or vapour. Molecules are chosen to fill series, and some have never been made.", "series": ["Exchange of H in PH2(tBu) with a co-reactant, in the gas"], "method": {"program": "The DFT code, in Gaussian basis sets, with all electrons and scalar relativity (X2C).", "structures": "Shapes, conformers and spins were searched with the learned potential OrbMol-v2. The lowest few of each spin were then relaxed in PBE0-D3(BJ), which also gave the harmonic vibrations. That used x2c-TZVPPall on C and H, and the energies' basis on other atoms.", "energies": "Single points on those structures, each with a search for lower electronic states, in x2c-TZVPPall (quadruple zeta from K on) with added diffuse functions, and with no counterpoise correction. Open shells are unrestricted, and so is a singlet where that lowers it. Each species has the spin that is lowest in ωB97M-V, which is the main method. ωB97M(2) is a double hybrid.", "CCSD(T)": "On restricted Hartree–Fock orbitals, in x2c-TZVPPall, plus MP2's change on going to x2c-QZVPPall with added diffuse functions. Hf to Hg instead have cc-pwCVTZ-PP and cc-pwCVQZ-PP, with core potentials. The valence is correlated, with any shells just under it, and the rest is frozen. It isn't extrapolated to a complete basis.", "thermal_terms": "An ideal gas at 1 bar, of rigid rotors with PBE0-D3(BJ)'s unscaled harmonic vibrations. The entropy of modes under about 100 cm⁻¹ is damped by Grimme's formula. Only one conformer counts, so entropies and free energies of floppy molecules are rough. All the methods share these terms, and the spin–orbit shift.", "charges_and_bond_orders": "Intrinsic charges and spin populations come from the DFT code's own form of intrinsic atomic orbitals, and bond orders are Wiberg–Mayer indices in similar orbitals.", "spin_orbit_coupling": "Only degenerate radicals' first-order lowering is counted, from their PBE0 orbitals, or for a free atom from the DFT code's built-in PBE atom."}, "check_against_measurements": "This reaction counts as unchecked, as the check had too few cases like it. On 30 measured exchange enthalpies (nearly all the mean, per ligand, of replacing all of a centre's halides, methyls or hydrides with HF or water), ωB97M-V is off by a mean of 5 kJ/mol (11%), and passes the marks that were set beforehand.", "check_of_the_search": "Of 139 random reactions that were searched again, with 2.5 times the effort and other random starts, 0 of 263 species and 2 of 32 saddles came out over 4 kJ/mol lower. The largest fall in a barrier was 41 kJ/mol (13%). The reaction enthalpies moved by a mean of 0.1 kJ/mol (0.04%). That leaves out 1 whose repeat hadn't ended.", "products_less_reactants": {"enthalpy_at_298_K_kJ_per_mol": {"ωB97M-V": 18.6, "PBE0-D3(BJ)": 22.8, "r²SCAN-D4": 19.6, "ωB97M(2)": 20.7, "CCSD(T)": 21.7}, "agreement": "The 5 values agree on its sign. They span 4 kJ/mol, or 23% of ωB97M-V's.", "its_parts_kJ_per_mol": {"ωB97M-V electronic energy": 31.6, "spin–orbit shift": 0.0, "PBE0-D3(BJ) zero-point energy": -15.3, "heating to 298 K": 2.4}, "PBE0-D3(BJ)_entropy_at_298_K_J_per_mol_K": -29, "ωB97M-V_Gibbs_energy_at_1_bar_kJ_per_mol": {"298 K": 27, "500 K": 33, "700 K": 37}, "D3(BJ)_dispersion's_part_of_PBE0's_value_kJ_per_mol": -5.2}, "barrier": {"path": "One step, in the reactant's spin, in which one molecule of the co-reactant binds to the centre, and passes a hydrogen to the leaving ligand's donor atom. No other mechanism was searched, and one may be faster. Any complex of the two reactants isn't calculated here. Where a Lewis acid meets a base such as NH3 or H2O, the barrier from their complex can be higher by 100 kJ/mol or more.", "search": "It's the lowest found in 24 tries with the learned potential OrbMol-v2, refined in PBE0-D3(BJ). Only the potential's own saddle, which lies close by, was followed downhill to both sides.", "check_against_measurements": "This kind of step is unchecked, as the check had no such case. A check on 9 measured activation energies (of β-hydride elimination from alkyls of B, Al and Ga, and of the decay of SiH4, Si2H6 and GeH4) missed its marks, as only 5 gave a saddle in PBE0. With ωB97M-V added for such saddles, 9 of the same cases give one, and ωB97M-V is off by a mean of 10 kJ/mol (6.3%), and most on Si2H6, whose saddle lies under its products. Its changes between like molecules are 83% off, and too few are clear for a verdict.", "from_the_separate_reactants_to_the_saddle_without_tunnelling": {"enthalpy_at_298_K_kJ_per_mol": {"ωB97M-V": 247.1, "PBE0-D3(BJ)": 230.6, "r²SCAN-D4": 230.9, "ωB97M(2)": 253.6, "CCSD(T)": 255.9}, "agreement": "The 5 values agree on its sign. They span 25 kJ/mol, or 10% of ωB97M-V's.", "its_parts_kJ_per_mol": {"ωB97M-V electronic energy": 257.7, "spin–orbit shift": 0.0, "PBE0-D3(BJ) zero-point energy": -4.8, "heating to 298 K": -5.8}, "PBE0-D3(BJ)_entropy_at_298_K_J_per_mol_K": -155, "ωB97M-V_Gibbs_energy_at_1_bar_kJ_per_mol": {"298 K": 293, "500 K": 326, "700 K": 358}, "D3(BJ)_dispersion's_part_of_PBE0's_value_kJ_per_mol": -11.6}, "saddle_in_PBE0-D3(BJ)": {"imaginary_wavenumber_cm⁻¹": 1110, "breaking": [{"bond": "N–H", "length_Å": 1.135, "order": 0.58}, {"bond": "P–H", "length_Å": 1.961, "order": 0.29}], "forming": [{"bond": "H–H", "length_Å": 1.267, "order": 0.26}, {"bond": "P–N", "length_Å": 1.86, "order": 0.7}], "moving_hydrogen's_intrinsic_charge_e": 0.27, "centre's_intrinsic_charge_e": 0.44, "atoms_Å": "P 0.000 0.000 0.000; H -1.069 -0.623 0.791; H 1.711 0.945 -0.163; C -0.545 2.332 1.519; C -0.803 1.696 0.163; C -0.280 2.602 -0.946; C -2.303 1.479 -0.035; H -1.056 3.298 1.581; H -0.928 1.714 2.338; H 0.521 2.515 1.673; H -0.787 3.570 -0.899; H -0.470 2.169 -1.930; H 0.794 2.759 -0.849; H -2.510 0.952 -0.970; H -2.739 0.902 0.781; H -2.811 2.446 -0.083; N 1.052 -0.265 1.510; H 1.834 0.322 0.933; H 0.731 0.242 2.328; H 1.190 -1.245 1.747"}}, "rates": {"method": "Transition-state theory for this one path, with no tunnelling or recrossing, for a free precursor molecule in 100 Pa of the co-reactant. It's capped where the step or its reverse would outrun the collisions of hard spheres 5 Å across. Where the two bind by over about 90 kJ/mol, most of the precursor can be held as their complex, and reacts more slowly than this. It's the forward rate alone, in the high-pressure limit, so a small molecule at a reactor's pressure can be far slower, and a surface far faster. The rates aren't checked against measurements, and an error of 10 kJ/mol changes one 8-fold at 300 °C. The methods share their entropies, whose error can be tenfold too, and isn't in the spread.", "200 °C": {"log10_of_the_rate_per_s": {"ωB97M-V": -25.5, "PBE0-D3(BJ)": -23.7, "r²SCAN-D4": -23.7, "ωB97M(2)": -26.2, "CCSD(T)": -26.5}, "spread_across_methods_in_powers_of_ten": 2.8, "in_ωB97M-V": {"set_by": "the saddle", "ΔH_kJ_per_mol": 247, "log10_of_the_prefactor_of_exp(−ΔH/RT)_per_s": 1.8}}, "300 °C": {"log10_of_the_rate_per_s": {"ωB97M-V": -20.7, "PBE0-D3(BJ)": -19.2, "r²SCAN-D4": -19.2, "ωB97M(2)": -21.3, "CCSD(T)": -21.5}, "spread_across_methods_in_powers_of_ten": 2.3, "in_ωB97M-V": {"set_by": "the saddle", "ΔH_kJ_per_mol": 248, "log10_of_the_prefactor_of_exp(−ΔH/RT)_per_s": 1.9}}, "400 °C": {"log10_of_the_rate_per_s": {"ωB97M-V": -17.3, "PBE0-D3(BJ)": -16.0, "r²SCAN-D4": -16.0, "ωB97M(2)": -17.8, "CCSD(T)": -18.0}, "spread_across_methods_in_powers_of_ten": 2.0, "in_ωB97M-V": {"set_by": "the saddle", "ΔH_kJ_per_mol": 249, "log10_of_the_prefactor_of_exp(−ΔH/RT)_per_s": 2.0}}}, "species": [{"species": "PH2(tBu)", "name": "(tert-butyl)phosphine", "formula": "C4H11P", "spin": "singlet", "starts_relaxed": {"by the learned potential": 24, "by DFT, until clearly higher": 1}, "in_PBE0-D3(BJ)": {"bonds_to_the_centre": [{"ligand": "H", "count": 2, "distances_Å": {"P–H": 1.422}, "bond_order": 0.98, "relaxed_force_constant_N_per_m": 327, "ligand's_intrinsic_charge_e": -0.02}, {"ligand": "tBu", "count": 1, "distances_Å": {"P–C": 1.873}, "bond_order": 0.95, "relaxed_force_constant_N_per_m": 247, "ligand's_intrinsic_charge_e": -0.12}], "angles_degrees": {"C–P–H": [97], "H–P–H": [93]}, "centre's_charge_e": {"intrinsic": 0.15, "Bader": 1.43}, "dipole_moment_D": 1.31, "highest_filled_level_eV": -7.04, "orbital_gap_eV": 6.76, "zero_point_energy_kJ_per_mol": 365.6, "entropy_at_298_K_J_per_mol_K": 341, "strongest_harmonic_infrared_bands_[cm⁻¹,km/mol]": [[2382, 55], [2392, 66], [3029, 58], [3105, 68], [3122, 57]], "atoms_Å": "P 0.000 0.000 0.000; H -0.574 -0.154 1.292; H 1.182 0.602 0.512; C -0.849 2.626 0.632; C -0.889 1.579 -0.472; C -0.212 2.119 -1.729; C -2.335 1.204 -0.786; H -1.380 3.530 0.316; H -1.325 2.260 1.544; H 0.177 2.906 0.877; H -0.732 3.017 -2.077; H -0.227 1.387 -2.539; H 0.829 2.390 -1.537; H -2.393 0.454 -1.577; H -2.845 0.808 0.095; H -2.886 2.089 -1.119"}}, {"species": "NH3", "name": "ammonia", "formula": "H3N", "smiles": "N", "spin": "singlet"}, {"species": "PH(tBu)(NH2)", "name": "amino(tert-butyl)phosphine", "formula": "C4H12NP", "spin": "singlet", "starts_relaxed": {"by the learned potential": 32, "by DFT, until clearly higher": 1}, "in_PBE0-D3(BJ)": {"bonds_to_the_centre": [{"ligand": "H", "count": 1, "distances_Å": {"P–H": 1.429}, "bond_order": 0.93, "relaxed_force_constant_N_per_m": 305, "ligand's_intrinsic_charge_e": -0.07}, {"ligand": "tBu", "count": 1, "distances_Å": {"P–C": 1.864}, "bond_order": 0.9, "relaxed_force_constant_N_per_m": 254, "ligand's_intrinsic_charge_e": -0.16}, {"ligand": "NH2", "count": 1, "distances_Å": {"P–N": 1.703}, "bond_order": 0.97, "relaxed_force_constant_N_per_m": 332, "ligand's_intrinsic_charge_e": -0.29}], "angles_degrees": {"C–P–H": [95], "C–P–N": [103], "H–P–N": [102]}, "centre's_charge_e": {"intrinsic": 0.51, "Bader": 1.69}, "dipole_moment_D": 1.37, "highest_filled_level_eV": -6.64, "orbital_gap_eV": 6.31, "zero_point_energy_kJ_per_mol": 414.6, "entropy_at_298_K_J_per_mol_K": 374, "strongest_harmonic_infrared_bands_[cm⁻¹,km/mol]": [[452, 106], [842, 74], [2316, 111], [3028, 59], [3105, 49]], "atoms_Å": "P 0.000 0.000 0.000; H 1.186 -0.108 0.789; C 1.579 -1.762 -1.533; C 0.225 -1.645 -0.848; C 0.092 -2.700 0.244; C -0.894 -1.801 -1.872; H 2.398 -1.653 -0.818; H 1.680 -2.742 -2.010; H 1.696 -1.008 -2.314; H 0.164 -3.701 -0.190; H 0.884 -2.606 0.992; H -0.870 -2.627 0.757; H -1.876 -1.756 -1.397; H -0.846 -1.013 -2.627; H -0.807 -2.765 -2.382; N 0.479 1.108 -1.201; H 0.028 2.005 -1.151; H 1.450 1.194 -1.455"}}, {"species": "H2", "name": "hydrogen", "formula": "H2", "smiles": "[H][H]", "spin": "singlet"}], "run_times": ["search over shapes, conformers and spins, with the learned potential OrbMol-v2, 4 runs (2 to 18 atoms): 10 to 55 s each on 4 vCPUs (AMD EPYC).", "PBE0-D3(BJ) relaxations and vibrations, in the DFT code, 3 runs (2 to 16 atoms): 3 to 125 s each on 4 vCPUs (AMD EPYC).", "single points in four functionals, with PBE0's charges and bond orders, in the DFT code, 3 runs (2 to 16 atoms): 10 to 114 s each on 4 vCPUs (AMD EPYC).", "PBE0-D3(BJ) relaxations and vibrations, in the DFT code (18 atoms): 71 s on 8 vCPUs (AMD EPYC).", "single points in four functionals, with PBE0's charges and bond orders, in the DFT code, 2 runs (18 to 20 atoms): 76 to 84 s each on 8 vCPUs (AMD EPYC).", "CCSD(T) in a triple-zeta basis, and MP2 in a quadruple-zeta one, in the DFT code, 3 runs (16 to 20 atoms): 50 to 137 s each on 16 vCPUs (AMD EPYC).", "CCSD(T) in a triple-zeta basis, and MP2 in a quadruple-zeta one, in the DFT code, 2 runs (2 to 4 atoms): 3 s each on 4 vCPUs (AMD EPYC).", "search for the saddle point, with the learned potential OrbMol-v2 (20 atoms): 261 s on 4 vCPUs (AMD EPYC).", "PBE0-D3(BJ) saddle search and vibrations, in the DFT code (20 atoms): 86 s on 8 vCPUs (AMD EPYC)."]}